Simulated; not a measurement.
{"material": "amorphous SiO₂/largely crystalline HfO₂ with an oxide layer of 75% Mo and 25% Gd", "family": "dipole layers between amorphous silica and largely crystalline hafnia", "design": {"dopant": "Mo", "codopant": "Gd", "share": 25}, "added_cations_1e14_per_cm2": {"Gd": 1.81, "Mo": 5.44}, "method": "Learned potentials made this structure. NEP89 quenched the two films, and PET-MAD relaxed them, and then, with every mass set to 25 u, melted the middle of the stack at 5000 K, held it at 3200 K for 4.5 ps, cooled it to 1400 K in 9 ps and then to 100 K, and relaxed it. r²SCAN in VASP at 420 eV (PAW, Γ point, dipole correction) then relaxed it for up to 12 steps, towards 0.12 eV/Å. Atoms tagged 0 stayed where the potentials put them, and those tagged 2 moved as one body. A threshold shift is the vacuum step of a blank, which is the same stack with a layer of HfO₂, less this stack's. The learned potential is poor for open 4f shells, so it melted Y in place of Gd, and only the DFT relaxation tells the two apart. There Gd is trivalent, with its 4f electrons held in the core, so their levels are left out of the gap. Our DFT code has no PAW file of Eu, Gd or Yb with 4f in the core, so VASP calculated these cells. The undoped ones are our DFT code's.", "check_against_measurements": "This method missed its check: for six elements, differences between mean shifts were 0.32 V off, where 0.25 was allowed and predicting no change gives 0.44. That supports a large change's direction, and not its size. The other quantities are unchecked. Measured with Gd alone, in other stacks: about −0.35 V from a cap of unknown dose, though +0.11 V without the gate's silicon overlayer (Caraveo-Frescas et al., Applied Physics Letters, 2012). No measured shift was compared for Mo.", "limits": "There is no silicon channel, gate metal or fixed charge, and the layer was put at the interface by hand. The potentials have no explicit long-range electrostatics. PET-MAD's energies favour large dipoles more than r²SCAN's do, so it probably exaggerates differences between layers. The slab's free faces can set its gap. The melt's height is fixed by an assumed volume for each oxide, which the added thickness mostly repeats.", "note": "This is one small glass. Its step scatters from glass to glass by 0.6 to 1.2 V, depending on the layer, so only the mean of many is a prediction. A state's shares are of its weight inside VASP's PAW spheres, and another division would give other shares.", "zero_of_the_shifts": "The blank only adds HfO₂ to HfO₂, which should shift nothing, yet its vacuum step lies 0.26 ± 0.05 V from that of the stack with no layer, for an unknown cause. So the zero of these shifts is unsure by about that much, and those from the blank were mostly more negative than the measured ones.", "threshold_shift_of_all_cells_V": {"mean": -0.372, "standard_error": 0.076, "cells": 127, "mean_from_the_stack_with_no_layer": -0.111}, "r2SCAN": {"vacuum_step_hafnia_less_silica_eV": -0.997, "slab_gap_eV": 2.135, "highest_filled_state_shares": {"O": 0.9, "Si": 0.0, "Hf": 0.09, "Mo": 0.01, "Gd": 0.0}, "lowest_empty_state_shares": {"O": 0.22, "Si": 0.0, "Hf": 0.02, "Mo": 0.74, "Gd": 0.01}, "threshold_shift_V": -0.372, "largest_force_left_eV_per_angstrom": 0.446, "dopants": {"Gd": {"effective_coordination_number": 6.0, "oxygen_bond_angstrom": 2.319, "share_of_its_oxygens_on_Si": 0.31, "share_of_its_oxygens_on_Hf": 0.38}, "Mo": {"effective_coordination_number": 4.32, "oxygen_bond_angstrom": 1.827, "share_of_its_oxygens_on_Si": 0.25, "share_of_its_oxygens_on_Hf": 0.43}}, "Si_O_Si_bridges": 43, "oxygens_on_one_Si": 10, "O_O_bonds": 0}, "structure_from_the_learned_potentials": {"cell_angstrom": [10.5, 10.5, 30.0], "elements": "O O Si O O O O Si Si O O Si O O O Si O O Si Si Si O O Si O O O Si O O Si Si O O O O O Si Si O O O Si Si O O Si O O Si O O O O O O O O O Si O Si Si O O O O Si Si O O Si Hf O O O Hf Hf O O O Hf O Hf O Hf Hf O O Hf Hf O O O O Hf O O O O Hf Hf O Hf Hf O O O O O O O O O Hf Hf Hf Hf O O O O O Hf O O Hf O O O O Hf O O O Hf Hf O O O Hf O O O O Mo O O O O O O O Gd Mo O Mo O Mo O O O O Mo Gd O Mo O O O O O O", "tags": "10001011101011000110110111110011001110110101000100010101111001010000100011221212111121222222212221121212211211221112122212211111111212221122122111111111111111111111111111111", "positions_angstrom": [[9.863, 2.547, 10.643], [0.514, 7.755, 7.888], [7.578, 5.099, 5.927], [5.448, 2.96, 7.281], [10.312, 0.003, 10.918], [6.96, 9.418, 5.71], [9.321, 8.151, 11.259], [8.203, 9.896, 14.554], [2.602, 0.584, 9.281], [1.35, 4.02, 5.343], [6.132, 7.281, 19.563], [0.034, 3.964, 6.327], [1.288, 1.486, 9.289], [4.321, 9.541, 12.757], [3.249, 5.728, 5.573], [6.077, 6.374, 8.181], [7.47, 6.648, 5.353], [9.949, 6.153, 9.705], [10.299, 1.235, 9.859], [3.808, 7.034, 6.337], [6.541, 2.558, 11.712], [7.976, 3.017, 12.157], [5.039, 7.69, 5.508], [6.105, 1.578, 14.418], [3.578, 3.916, 15.718], [7.793, 10.153, 10.497], [6.363, 1.829, 10.257], [4.947, 4.943, 10.566], [6.71, 7.757, 7.614], [0.316, 5.029, 7.518], [6.529, 0.29, 9.701], [4.033, 9.498, 11.136], [4.504, 6.445, 7.711], [2.979, 3.756, 7.414], [5.606, 4.001, 11.757], [2.973, 0.18, 10.805], [9.174, 5.82, 12.195], [4.164, 3.02, 8.238], [10.066, 6.74, 11.214], [8.763, 9.958, 13.036], [4.05, 3.232, 5.09], [2.036, 6.188, 9.281], [5.555, 2.891, 5.675], [9.018, 9.702, 11.458], [9.461, 0.794, 8.521], [3.743, 1.508, 8.646], [9.966, 0.881, 6.991], [5.313, 9.804, 10.189], [0.534, 10.145, 6.679], [2.902, 4.169, 5.823], [2.411, 9.718, 8.418], [5.952, 5.981, 9.781], [6.595, 4.036, 5.163], [5.894, 1.512, 12.778], [0.008, 2.388, 6.715], [8.807, 6.669, 14.812], [6.942, 5.683, 13.739], [3.7, 5.668, 11.348], [3.358, 8.088, 10.729], [0.559, 6.25, 8.529], [9.084, 4.483, 5.761], [8.603, 5.506, 13.675], [1.488, 8.949, 7.333], [4.379, 3.883, 9.543], [8.576, 0.774, 6.181], [6.12, 1.372, 5.5], [6.996, 5.216, 7.462], [7.029, 0.372, 6.436], [2.53, 6.702, 10.752], [2.605, 8.134, 6.447], [6.599, 0.377, 8.06], [6.583, 7.89, 5.989], [1.775, 2.051, 19.311], [5.472, 9.181, 20.869], [6.473, 5.591, 24.902], [1.554, 0.343, 23.096], [4.103, 3.843, 20.776], [2.665, 9.09, 23.378], [4.917, 0.703, 15.099], [9.331, 3.842, 22.897], [10.404, 1.224, 16.041], [4.567, 4.072, 17.49], [0.559, 8.68, 17.926], [9.393, 4.023, 20.75], [4.031, 2.093, 24.866], [1.656, 9.15, 19.489], [0.079, 0.34, 24.483], [4.084, 0.344, 22.902], [9.28, 2.093, 24.857], [2.668, 2.093, 23.387], [7.915, 5.591, 23.374], [9.278, 5.596, 24.853], [6.475, 9.086, 24.902], [0.294, 3.204, 19.654], [1.222, 2.091, 24.91], [5.33, 0.338, 24.487], [4.082, 3.84, 22.903], [0.518, 0.508, 19.745], [9.105, 9.238, 15.706], [6.8, 3.839, 23.095], [4.244, 7.464, 20.698], [5.328, 7.338, 24.48], [0.145, 8.769, 20.767], [5.329, 3.839, 24.488], [7.917, 2.09, 23.38], [8.018, 3.787, 19.172], [3.366, 5.649, 21.234], [1.551, 3.841, 23.097], [7.986, 5.631, 21.154], [8.311, 8.689, 18.649], [9.329, 7.34, 22.891], [6.801, 0.34, 23.093], [5.426, 2.181, 20.961], [0.091, 5.635, 21.012], [6.8, 2.161, 19.493], [0.076, 3.841, 24.485], [9.622, 7.769, 17.041], [2.665, 5.593, 23.38], [1.221, 5.594, 24.904], [9.333, 0.345, 22.895], [0.946, 3.832, 15.771], [4.079, 7.338, 22.896], [6.474, 2.087, 24.906], [4.281, 0.347, 20.815], [2.955, 9.172, 21.301], [3.107, 5.804, 17.289], [9.331, 0.113, 20.778], [2.807, 2.07, 21.163], [5.553, 2.347, 17.78], [5.503, 4.57, 19.572], [2.26, 1.749, 17.186], [0.076, 7.34, 24.477], [8.127, 9.023, 21.239], [1.548, 7.341, 23.085], [4.031, 9.089, 24.852], [7.915, 9.09, 23.372], [7.152, 5.634, 18.759], [5.585, 0.39, 19.226], [6.799, 7.34, 23.085], [1.223, 9.088, 24.902], [9.431, 7.142, 20.72], [9.28, 9.092, 24.848], [4.029, 5.594, 24.858], [0.084, 1.86, 13.489], [1.156, 6.857, 11.613], [2.05, 5.467, 15.935], [6.201, 5.076, 17.127], [0.598, 6.469, 16.287], [6.904, 8.768, 14.442], [3.088, 7.777, 19.206], [7.429, 7.195, 16.841], [7.501, 0.818, 14.863], [2.706, 6.012, 14.431], [4.821, 4.689, 14.032], [9.972, 3.126, 12.503], [1.755, 9.351, 13.591], [3.164, 10.046, 14.189], [9.263, 4.113, 14.054], [6.7, 9.186, 19.2], [2.465, 1.3, 14.425], [9.094, 6.425, 18.724], [3.298, 9.348, 15.78], [3.047, 0.232, 19.137], [6.877, 7.114, 15.172], [4.477, 0.392, 17.258], [5.192, 6.684, 15.151], [1.299, 2.056, 15.663], [8.397, 2.088, 21.216], [7.921, 0.463, 19.354], [6.027, 3.134, 14.76], [5.91, 9.136, 17.628], [3.184, 3.526, 18.997], [0.841, 4.099, 12.23]]}, "structure_after_r2SCAN": {"cell_angstrom": [10.5, 10.5, 30.0], "elements": "O O Si O O O O Si Si O O Si O O O Si O O Si Si Si O O Si O O O Si O O Si Si O O O O O Si Si O O O Si Si O O Si O O Si O O O O O O O O O Si O Si Si O O O O Si Si O O Si Hf O O O Hf Hf O O O Hf O Hf O Hf Hf O O Hf Hf O O O O Hf O O O O Hf Hf O Hf Hf O O O O O O O O O Hf Hf Hf Hf O O O O O Hf O O Hf O O O O Hf O O O Hf Hf O O O Hf O O O O Mo O O O O O O O Gd Mo O Mo O Mo O O O O Mo Gd O Mo O O O O O O", "tags": "10001011101011000110110111110011001110110101000100010101111001010000100011221212111121222222212221121212211211221112122212211111111212221122122111111111111111111111111111111", "positions_angstrom": [[9.925, 2.812, 10.416], [0.514, 7.755, 7.888], [7.578, 5.099, 5.927], [5.448, 2.96, 7.281], [10.251, 0.332, 11.029], [6.96, 9.418, 5.71], [9.504, 8.404, 10.897], [8.156, 9.927, 14.499], [2.59, 0.589, 9.269], [1.35, 4.02, 5.343], [6.046, 7.764, 19.358], [0.034, 3.964, 6.327], [1.294, 1.512, 9.23], [4.275, 9.588, 12.758], [3.249, 5.728, 5.573], [6.077, 6.374, 8.181], [7.47, 6.648, 5.353], [9.988, 6.162, 9.755], [10.294, 1.384, 9.805], [3.808, 7.034, 6.337], [6.538, 2.619, 11.566], [8.017, 2.986, 11.967], [5.039, 7.69, 5.508], [6.085, 1.684, 14.222], [3.639, 4.167, 15.532], [7.771, 10.306, 10.498], [6.329, 1.948, 10.099], [4.938, 4.988, 10.508], [6.71, 7.757, 7.614], [0.316, 5.029, 7.518], [6.505, 0.37, 9.68], [4.036, 9.548, 11.145], [4.504, 6.445, 7.711], [2.979, 3.756, 7.414], [5.673, 4.076, 11.656], [2.913, 0.173, 10.8], [9.208, 6.39, 12.365], [4.164, 3.02, 8.238], [10.132, 6.96, 11.175], [8.745, 9.883, 12.982], [4.05, 3.232, 5.09], [2.054, 6.213, 9.262], [5.555, 2.891, 5.675], [9.024, 9.84, 11.398], [9.461, 0.794, 8.521], [3.743, 1.508, 8.646], [9.966, 0.881, 6.991], [5.301, 9.911, 10.204], [0.534, 10.145, 6.679], [2.902, 4.169, 5.823], [2.411, 9.718, 8.418], [5.961, 6.021, 9.773], [6.595, 4.036, 5.163], [5.899, 1.54, 12.586], [0.008, 2.388, 6.715], [8.764, 6.61, 15.085], [6.948, 5.892, 13.689], [3.704, 5.696, 11.329], [3.488, 8.105, 10.65], [0.559, 6.25, 8.529], [9.084, 4.483, 5.761], [8.605, 5.744, 13.707], [1.488, 8.949, 7.333], [4.338, 3.924, 9.52], [8.576, 0.774, 6.181], [6.12, 1.372, 5.5], [6.996, 5.216, 7.462], [7.029, 0.372, 6.436], [2.571, 6.779, 10.706], [2.605, 8.134, 6.447], [6.599, 0.377, 8.06], [6.583, 7.89, 5.989], [1.784, 2.547, 19.016], [5.452, 9.666, 20.661], [6.455, 6.175, 24.587], [1.536, 0.927, 22.781], [4.094, 4.377, 20.452], [2.647, 9.674, 23.063], [4.855, 0.894, 14.911], [9.313, 4.426, 22.582], [10.163, 1.652, 15.976], [4.65, 4.498, 17.238], [0.489, 8.844, 17.919], [9.409, 4.671, 20.403], [4.013, 2.677, 24.551], [1.64, 9.676, 19.248], [0.061, 0.924, 24.168], [4.066, 0.928, 22.587], [9.262, 2.677, 24.542], [2.65, 2.677, 23.072], [7.897, 6.174, 23.059], [9.26, 6.18, 24.538], [6.457, 9.67, 24.587], [0.324, 3.697, 19.472], [1.204, 2.675, 24.595], [5.312, 0.921, 24.172], [4.064, 4.424, 22.588], [0.532, 1.002, 19.355], [9.166, 9.411, 15.623], [6.783, 4.422, 22.78], [4.201, 7.983, 20.401], [5.31, 7.922, 24.165], [0.138, 9.4, 20.608], [5.311, 4.423, 24.173], [7.899, 2.674, 23.065], [7.949, 4.306, 18.919], [3.333, 6.182, 20.91], [1.534, 4.425, 22.782], [7.964, 6.259, 20.828], [8.398, 8.869, 18.781], [9.311, 7.924, 22.576], [6.783, 0.923, 22.778], [5.429, 2.77, 20.629], [0.104, 6.238, 20.746], [6.907, 2.6, 19.245], [0.058, 4.425, 24.17], [9.647, 7.893, 16.893], [2.647, 6.177, 23.065], [1.203, 6.177, 24.589], [9.315, 0.929, 22.58], [0.992, 4.09, 15.433], [4.061, 7.922, 22.581], [6.456, 2.671, 24.591], [4.292, 0.901, 20.56], [2.924, 9.723, 21.003], [3.226, 6.163, 16.96], [9.38, 0.698, 20.475], [2.813, 2.625, 20.864], [5.642, 2.793, 17.538], [5.436, 5.164, 19.188], [2.114, 2.089, 16.947], [0.058, 7.924, 24.162], [8.065, 9.699, 20.988], [1.53, 7.925, 22.77], [4.013, 9.673, 24.537], [7.897, 9.674, 23.057], [7.173, 6.196, 18.548], [5.697, 0.866, 19.108], [6.781, 7.924, 22.77], [1.205, 9.672, 24.587], [9.454, 7.766, 20.424], [9.262, 9.675, 24.533], [4.012, 6.177, 24.543], [0.225, 2.16, 13.366], [1.223, 7.089, 11.554], [2.104, 5.707, 15.669], [6.32, 5.552, 16.71], [0.704, 6.75, 16.065], [6.951, 8.739, 14.493], [3.156, 8.404, 18.872], [7.473, 7.618, 16.913], [7.444, 0.874, 14.701], [2.671, 6.168, 14.104], [4.819, 4.899, 13.76], [9.94, 3.304, 12.303], [1.792, 9.119, 13.792], [3.136, 10.027, 14.249], [9.171, 4.262, 13.8], [6.775, 9.632, 19.14], [2.286, 1.185, 14.42], [9.202, 6.585, 18.512], [3.416, 9.508, 15.893], [3.086, 0.767, 18.903], [6.76, 7.106, 15.309], [4.554, 0.774, 17.103], [5.068, 6.901, 14.963], [1.115, 2.267, 15.437], [8.375, 2.618, 20.893], [8.058, 0.92, 18.966], [6.024, 3.259, 14.486], [6.179, 9.687, 17.484], [3.229, 3.946, 18.653], [0.623, 4.483, 11.98]]}, "run_times": ["melt and quench of 2 cells with the learned potential PET-MAD, 64 runs (173 atoms): 2,677 to 6,083 s each on 4 vCPUs (AMD EPYC, Intel Xeon).", "r²SCAN relaxation in VASP, 128 runs (173 atoms): 1,698 to 10,120 s each on 16 vCPUs (AMD EPYC, Intel Xeon).", "HSE06 single point in VASP, 4 runs (173 atoms): 1,449 to 2,208 s each on 16 vCPUs (AMD EPYC, Intel Xeon)."]}